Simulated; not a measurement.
{"formula": "Sc6Pt2O", "space_group": "P2_1/c", "property": "electric field gradients and quadrupole couplings", "method": {"name": "r²SCAN", "program": "dft", "known_error": "In our tests on 74 crystals, 83 quadrupole couplings of various elements lay typically 10% from the measured ones, and within 25% four times in five, though small ones can be far off."}, "notes": ["The gradients are for atoms at rest. Vzz is the tensor's principal value of largest size. A coupling is the size of eQVzz/h, for the isotope's tabulated quadrupole moment Q (Stone, IAEA, INDC(NDS)-0833, 2021). A site's number counts its element's sites in the structure's order.", "Spin–orbit coupling is left out, which can move the gradients at and beside Pt. In our tests it moved some heavy elements' by next to nothing, and Bi's in Bi₂Se₃ by over half."], "caution": "Some of these results are doubtful; see the notes after them.", "structure": {"cell": {"a": 5.919, "b": 8.177, "c": 8.292, "beta": 123.9}, "sites": [["Sc", "4e", 0.1823, 0.0349, 0.3231], ["Sc", "4e", 0.2216, 0.741, 0.5649], ["Sc", "4e", 0.3447, 0.1353, 0.0321], ["Pt", "4e", 0.2693, 0.0725, 0.6818], ["O", "2a", 0, 0, 0]], "relaxed_in": "r²SCAN", "starting_structure": "a calculated one from the Alexandria database"}, "values": {"sites": {"Sc1": {"Vzz_1e21_V_per_m2": 3.7, "asymmetry": 0.64, "Vzz_axis": "at 89° to its shortest bond (to O)", "isotope": "45Sc", "quadrupole_coupling_size_MHz": 19.7, "highest_NQR_line_MHz": 4.03}, "Sc2": {"Vzz_1e21_V_per_m2": 4.5, "asymmetry": 0.88, "Vzz_axis": "along c", "isotope": "45Sc", "quadrupole_coupling_size_MHz": 23.9, "highest_NQR_line_MHz": 4.7}, "Sc3": {"Vzz_1e21_V_per_m2": -1.84, "asymmetry": 0.7, "Vzz_axis": "at 78° to its shortest bond (to O)", "isotope": "45Sc", "quadrupole_coupling_size_MHz": 9.77, "highest_NQR_line_MHz": 1.98}, "Pt": {"Vzz_1e21_V_per_m2": null}, "O": {"Vzz_1e21_V_per_m2": -1.07, "asymmetry": 0.23, "isotope": "17O", "quadrupole_coupling_size_MHz": 0.66, "highest_NQR_line_MHz": 0.196}}}, "ground_state": {"method": "r²SCAN", "program": "dft", "energy_above_hull_meV_per_atom": 38, "magnetic_order": "none"}, "notes_on_the_results": {"notes": ["In 10²¹ V/m², Vzz comes out as +10.2 (asymmetry 0.54) at Pt. That isn't given as a value, since it's what is left of large parts that cancel, on which our codes have disagreed.", "At O, a coarser mesh of k-points may change the gradient by up to a quarter, or by 0.04 × 10²¹ V/m² where it is small.", "Where the asymmetry is near 1, Vzz's sign and axis say little."]}, "run_times": {"this_property": ["r²SCAN single point with electric field gradients, 2 runs (18 atoms): 13 s (252 k-points) and 41 s (560 k-points) on 16 vCPUs."]}}